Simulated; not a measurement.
{"material": "amorphous C₈₉H₁₁ at 2.505 g/cm³", "family": "covalent amorphous films", "design": {"base": "C", "second": "H", "second_percent": 11, "third": null, "third_percent": 0, "fourth": null, "fourth_percent": 0, "packing": 77}, "nominal_atomic_percent": {"C": 89.0, "H": 11.0}, "method": "Learned potentials (NEPs) cooled 6 melts of about 109 atoms (starting temperature 4000 K) at 35 to 140 K/ps, at the design's density. Of several coolings of each, the amorphous one of lowest energy was annealed by the learned potential PET-MAD. The amorphous ones were 3 from NEP89. r²SCAN+rVV10 then relaxed each glass's atoms at 0 K. Springs hindered gas molecules from forming while it was hot, and where there is Si they also hinder any O from bonding to C or H. The density is an input. So fast a quench leaves far more dangling bonds than a real film has, and the composition may really crystallise or unmix. VASP then calculated the cells in r²SCAN+rVV10 at one k-point, without spin. A cell counts as relaxed if no force is over 0.15 eV/Å. A learned potential proposes how the ions follow a strain or a field, and directions in which it slides are pinned. That can leave one cell's modulus a fifth too high. The moduli are Voigt's averages, an upper bound. Neighbours are counted within 0.4 Å of the sum of their covalent radii but not across four-membered rings, and their means are over the atoms other than hydrogen. The mean bond length averages each kind of bond's median, and leaves out bonds to hydrogen. The formation energy is from the elements' crystals and molecules, whose runs had their own cutoff and k-meshes, with no correction. The electrons' responses are plain r²SCAN's. The spectrum is of independent electrons on a finer mesh, with the empty bands raised by HSE06's shift. The index is at 633 nm, from ε∞ in a finite field, with that spectrum's dispersion. A defect's absorption can pull a cell's index below √ε∞.", "check_against_measurements": {"summary": "Against measurements on deposited films, at their measured densities, this method's mean error, and its root-mean-square error in a change, were: Young's modulus 15% high and 31% (9 cases, and 4 with no value); index 31% high and 76% (10 cases, and 7 with no value); dielectric constant κ 4% low and 23% (13 cases, and 1 with no value). Over amorphous materials of all sorts, they were 1% high and 2% for 50 bond lengths, and 1% high and 13% for 53 coordination numbers. The index did no better than predicting no change. No formation energy or thermal conductivity was compared.", "properties": {"Young's modulus": {"bar": "missed, with an error in a change of 31%, against a bar of 22% and 143% for predicting no change", "least_change_taken_as_resolved": "37%"}, "dielectric constant κ": {"bar": "missed, with an error in a change of 23%, against a bar of 15% and 40% for predicting no change", "least_change_taken_as_resolved": "27%"}, "mean bond length": {"bar": "missed, with an error in a change of 2.7% among films, against a bar of 2% and 22% for predicting no change", "least_change_taken_as_resolved": "4%"}, "mean coordination number": {"bar": "missed, with an error in a change of 13% (15% among films), against a bar of 10% and 69% for predicting no change", "least_change_taken_as_resolved": "17%"}}, "failed": {"refractive index": "an error in a change of 76%, against a bar of 3.5% and 18% for predicting no change"}}, "density_g_per_cm3": {"mean": 2.505, "standard_error": 0.0, "cells": 3}, "youngs_modulus_gpa": {"mean": 377.489, "standard_error": 12.871, "cells": 3}, "mean_coordination": {"mean": 3.299, "standard_error": 0.055, "cells": 3}, "mean_bond_length_angstrom": {"mean": 1.464, "standard_error": 0.009, "cells": 3}, "formation_energy_ev_per_atom": {"mean": 0.484, "standard_error": 0.007, "cells": 3}, "pressure_gpa": {"mean": 5.535, "standard_error": 1.649, "cells": 3}, "reuss_lower_bound_on_youngs_modulus_gpa": 312.939, "neighbours": {"C": {"C": {"number": 3.175, "median_distance_angstrom": 1.464}, "H": {"number": 0.124, "median_distance_angstrom": 1.085}}, "H": {"C": {"number": 1.0, "median_distance_angstrom": 1.085}}}, "notes_on_the_results": {"remarks": ["3 of the 6 melts ended with crystallites or stacked layers, and are left out.", "Cell 2 gave no response to a field. Its gap in r²SCAN is under 0.25 eV, which is too narrow for a finite field.", "HSE06's highest filled and lowest empty levels at Γ, which may be a defect's, lie 0.30 eV apart in the cells. It puts the six levels on each side of the gap 0.56 eV further apart, on average, than r²SCAN does."]}, "run_times": ["melt and quenches on learned NEPs in LAMMPS, and an anneal on PET-MAD-S 1.6, 6 runs (108 to 109 atoms): 3,562 to 6,344 s each on 4 vCPUs (AMD EPYC, Intel Xeon).", "r²SCAN+rVV10 relaxation in VASP, 3 runs (109 atoms): 198 to 298 s each on 16 vCPUs (AMD EPYC, Intel Xeon).", "a step, with no result: 25 s on 16 vCPUs (Intel Xeon).", "r²SCAN+rVV10 elastic constants in VASP, 3 runs (109 atoms): 466 to 842 s each on 16 vCPUs (AMD EPYC, Intel Xeon).", "HSE06 levels in VASP (109 atoms): 290 s on 16 vCPUs (Intel Xeon).", "r²SCAN optical spectrum in VASP (109 atoms): 267 s on 16 vCPUs (AMD EPYC)."]}